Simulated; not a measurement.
{"conductor": "TaN (WC type)", "space_group": "P-6m2 (187)", "shape": "a free-standing (10-10) film whose faces are the two unlike sides of one cut, with the upper ending in Ta", "atoms_in_the_bare_cut's_repeat": "Ta3N3", "nominal_thickness_nm_at_r²SCAN's_lattice": 0.76, "series": ["The (10-10) films of TaN (WC type) whose faces are the two unlike sides of one cut, with the upper ending in Ta", "Conductors' bare films of about 0.7 nm in thickness"], "about": "The ballistic conductance counts the channels that are open along the current, with the atoms at rest. It's the most that this perfect periodic structure could pass, with ideal contacts, and isn't a resistivity: a real line conducts far less once it's longer than a mean free path, and roughness can scatter its surface's states most.", "method": "Plane-wave PAW DFT in VASP, in r²SCAN, PBEsol, RPBE and PBEsol+SOC, at 450 eV, with the datasets N and Ta_pv, about 15 Å of vacuum and no dipole correction. The structure is r²SCAN's, and in PBEsol and RPBE it's scaled evenly to that method's own bulk volume, without being relaxed again. PBEsol+SOC adds spin–orbit coupling to PBEsol's converged potential, without further self-consistency. The self-consistent run, which gives the work function, has a Gaussian smearing of 0.06 eV, and k-points that span 60 Å or more. In its fixed potential we took the bands and their slopes at 955 k-points in r²SCAN, on a mesh that is 2 times as fine near the Fermi level. Our own script then continued each level linearly across its cell of that mesh, found the chemical potential at 300 K, and averaged the number of open channels over the electrons' energies. The bulk's values are calculated likewise, along the same direction. The nominal thickness is that of a layer that holds the conductor's atoms at the bulk's mean volume for an atom. The excess energy is at 0 K, over as much of the bulk crystal as its atoms make. 1 fΩ m² is 10⁻¹⁵ Ω m², and one quantum is 77.5 µS.", "structure_found_by": "It's a flat cut through the crystal. It keeps r²SCAN's bulk lattice along its plane, in the shortest repeat. PBEsol relaxed all its atoms, both as cut and from a shaken start with no symmetry. The shaken one ended no lower, to within 4 meV, so r²SCAN then relaxed the other. Longer repeats and other packings weren't searched, so it needn't be the lowest form, and a real film might reconstruct or break up. r²SCAN's relaxation has 0.1 eV of smearing, and k-points that span 40 Å or more. With those it also tried a start with parallel moments and one with mixed signs. No moment of 0.1 μB stayed that lowers the cell by 3 meV, so the final runs start with no spin.", "tests": "Our sums gave free electrons' exact conductance within 1% in one, two and three dimensions, but they can miscount at a node or a small gap, usually upwards, unless the mesh there is very fine. Several metals' bulk conductances are within about 1% of those that a second code, our DFT code, gave by another method, and CoSi's and CuAl2's within 3%. A finer mesh moved most tested bulks' by at most about 1%. In seven films, of Cu, Ru, Mo, NiAl, MoP, CoSi and NbAs, a cutoff of 600 eV, 5 Å more vacuum, denser k-points or a finer mesh for the bands moved r²SCAN's conductance by at most 1.1%, its excess energy by 0.4% and its work function by 0.03 eV (0.7%). ", "lab_check": "The conductance hasn't been checked against measurements. The work functions missed our check, on 24 clean faces of ten elements, in films of 1.5 nm or more, against Derry, Kern and Worth's recommended values (as arXiv:1902.07811 quotes them). On average r²SCAN's were 0.28 eV (5.9%) off, PBEsol's 0.20 eV (4.2%) and RPBE's 0.41 eV (8.7%), mostly too low, where our mark was 5%. Their changes between faces were 38 to 43% off, against a mark of 35%, though about 89% had the right sign.", "results": {"r²SCAN": {"ballistic_conductance_along": {"[0001]": {"in_quanta_of_2e2_over_h_per_nm_of_width": 4.1, "per_area_of_the_cross_section_per_fOhm_m2": 0.416, "the_bulk's_per_fOhm_m2": 0.0236, "over_the_bulk's": 17.6, "quanta_with_the_chemical_potential_shifted_by_eV": {"-0.2": 3.25, "-0.1": 3.69, "+0.1": 4.58, "+0.2": 4.97}, "conductivity_over_the_bulk's_if_all_states_had_one_lifetime": 20.4}, "[1-210]": {"in_quanta_of_2e2_over_h_per_nm_of_width": 6.23, "per_area_of_the_cross_section_per_fOhm_m2": 0.632, "the_bulk's_per_fOhm_m2": 0.0358, "over_the_bulk's": 17.7, "quanta_with_the_chemical_potential_shifted_by_eV": {"-0.2": 6.0, "-0.1": 6.08, "+0.1": 6.71, "+0.2": 7.52}, "conductivity_over_the_bulk's_if_all_states_had_one_lifetime": 19.5}}, "density_of_states_at_the_chemical_potential_per_eV_and_atom_of_the_conductor": 0.309, "the_bulk's_density_of_states": 0.0277, "mean_of_the_two_faces'_work_functions_eV": 5.39, "excess_energy_eV_per_atom": 0.526, "excess_energy_per_nominal_surface_J_m2": 2.98}, "PBEsol": {"lengths_scaled_by": 0.9952, "ballistic_conductance_along": {"[0001]": {"in_quanta_of_2e2_over_h_per_nm_of_width": 4.22, "per_area_of_the_cross_section_per_fOhm_m2": 0.431, "the_bulk's_per_fOhm_m2": 0.032, "over_the_bulk's": 13.5, "quanta_with_the_chemical_potential_shifted_by_eV": {"-0.2": 3.68, "-0.1": 3.81, "+0.1": 4.92, "+0.2": 5.16}, "conductivity_over_the_bulk's_if_all_states_had_one_lifetime": 14.3}, "[1-210]": {"in_quanta_of_2e2_over_h_per_nm_of_width": 6.27, "per_area_of_the_cross_section_per_fOhm_m2": 0.64, "the_bulk's_per_fOhm_m2": 0.0464, "over_the_bulk's": 13.8, "quanta_with_the_chemical_potential_shifted_by_eV": {"-0.2": 6.29, "-0.1": 6.13, "+0.1": 6.74, "+0.2": 7.47}, "conductivity_over_the_bulk's_if_all_states_had_one_lifetime": 15.2}}, "density_of_states_at_the_chemical_potential_per_eV_and_atom_of_the_conductor": 0.323, "the_bulk's_density_of_states": 0.0345, "mean_of_the_two_faces'_work_functions_eV": 5.35, "excess_energy_eV_per_atom": 0.52, "excess_energy_per_nominal_surface_J_m2": 2.98}, "RPBE": {"lengths_scaled_by": 1.0087, "ballistic_conductance_along": {"[0001]": {"in_quanta_of_2e2_over_h_per_nm_of_width": 4.18, "per_area_of_the_cross_section_per_fOhm_m2": 0.421, "the_bulk's_per_fOhm_m2": 0.028, "over_the_bulk's": 15.1, "quanta_with_the_chemical_potential_shifted_by_eV": {"-0.2": 3.4, "-0.1": 3.68, "+0.1": 4.86, "+0.2": 5.04}, "conductivity_over_the_bulk's_if_all_states_had_one_lifetime": 16.5}, "[1-210]": {"in_quanta_of_2e2_over_h_per_nm_of_width": 6.19, "per_area_of_the_cross_section_per_fOhm_m2": 0.623, "the_bulk's_per_fOhm_m2": 0.0413, "over_the_bulk's": 15.1, "quanta_with_the_chemical_potential_shifted_by_eV": {"-0.2": 6.11, "-0.1": 6.02, "+0.1": 6.72, "+0.2": 7.51}, "conductivity_over_the_bulk's_if_all_states_had_one_lifetime": 16.7}}, "density_of_states_at_the_chemical_potential_per_eV_and_atom_of_the_conductor": 0.343, "the_bulk's_density_of_states": 0.034, "mean_of_the_two_faces'_work_functions_eV": 5.12, "excess_energy_eV_per_atom": 0.44, "excess_energy_per_nominal_surface_J_m2": 2.45}, "PBEsol+SOC": {"lengths_scaled_by": 0.9952, "ballistic_conductance_along": {"[0001]": {"in_quanta_of_2e2_over_h_per_nm_of_width": 4.13, "per_area_of_the_cross_section_per_fOhm_m2": 0.421, "the_bulk's_per_fOhm_m2": 0.0149, "over_the_bulk's": 28.3, "quanta_with_the_chemical_potential_shifted_by_eV": {"-0.2": 3.85, "-0.1": 3.74, "+0.1": 4.78, "+0.2": 4.75}, "conductivity_over_the_bulk's_if_all_states_had_one_lifetime": 25.1}, "[1-210]": {"in_quanta_of_2e2_over_h_per_nm_of_width": 6.23, "per_area_of_the_cross_section_per_fOhm_m2": 0.635, "the_bulk's_per_fOhm_m2": 0.019, "over_the_bulk's": 33.5, "quanta_with_the_chemical_potential_shifted_by_eV": {"-0.2": 6.32, "-0.1": 6.13, "+0.1": 6.38, "+0.2": 6.79}, "conductivity_over_the_bulk's_if_all_states_had_one_lifetime": 38.2}}, "density_of_states_at_the_chemical_potential_per_eV_and_atom_of_the_conductor": 0.359, "the_bulk's_density_of_states": 0.0251}}, "agreement_on_the_conductance_per_area": {"[0001]": {"range_across_methods_as_percent_of_their_mean": 4, "it_is": "above the bulk's in every method"}, "[1-210]": {"range_across_methods_as_percent_of_their_mean": 3, "it_is": "above the bulk's in every method"}}, "inside_the_film": {"about": "In r²SCAN. The shares of the conductance along [0001] weigh each state by its projections on the atoms' spheres, which favour d orbitals.", "layers": 6, "spacings_of_the_top_layers_in_the_bulk_and_here_A": [[0.848, 0.858], [1.696, 1.686], [0.848, 0.85]], "percent_of_the_conductance_by_layer_from_the_top": [["Ta", 63.7], ["N", 5.6], ["Ta", 12.2], ["N", 1.1], ["Ta", 14.0], ["N", 3.4]]}, "structure_in_r²SCAN": {"repeat_A": [[2.8862, 0.0, 0.0], [0.0, 2.9372, 0.0]], "currents'_directions": {"[0001]": [1.0, 0.0, 0.0], "[1-210]": [0.0, -1.0, 0.0]}, "atoms_A": [["N", 1.443, 1.469, 7.648], ["Ta", 0.0, 0.0, 8.245], ["N", 1.443, 0.0, 10.007], ["Ta", 0.0, 1.469, 10.857], ["N", 1.443, 1.469, 12.543], ["Ta", 0.0, 0.0, 13.401]]}, "run_times": ["r²SCAN relaxation of a bulk crystal, in VASP, 2 runs (2 atoms): 12 to 44 s each on 16 vCPUs (AMD EPYC, Intel Xeon).", "r²SCAN bands of a bulk crystal, in VASP (2 atoms): 494 s on 16 vCPUs (AMD EPYC).", "PBEsol relaxation of a bulk crystal, in VASP, 2 runs (2 atoms): 13 to 15 s each on 16 vCPUs (Intel Xeon).", "PBEsol bands of a bulk crystal, in VASP (2 atoms): 133 s on 16 vCPUs (Intel Xeon).", "RPBE relaxation of a bulk crystal, in VASP, 2 runs (2 atoms): 20 to 30 s each on 16 vCPUs (AMD EPYC).", "RPBE bands of a bulk crystal, in VASP (2 atoms): 160 s on 16 vCPUs (AMD EPYC).", "PBEsol bands with spin–orbit coupling of a bulk crystal, in VASP (2 atoms): 772 s on 16 vCPUs (AMD EPYC).", "PBEsol relaxation of a film, in VASP, 2 runs (6 atoms): 120 to 192 s each on 16 vCPUs (AMD EPYC).", "r²SCAN relaxation of a film, in VASP (6 atoms): 198 s on 16 vCPUs (Intel Xeon).", "r²SCAN single point of a film, in VASP, 2 runs (6 atoms): 900 to 1,977 s each on 16 vCPUs (Intel Xeon).", "r²SCAN bands of a film, in VASP (6 atoms): 1,164 s on 16 vCPUs (Intel Xeon).", "r²SCAN single point of a bulk crystal, in VASP (2 atoms): 71 s on 16 vCPUs (Intel Xeon).", "PBEsol bands of a film, in VASP (6 atoms): 396 s on 16 vCPUs (AMD EPYC).", "PBEsol single point of a bulk crystal, in VASP (2 atoms): 18 s on 16 vCPUs (Intel Xeon).", "RPBE bands of a film, in VASP (6 atoms): 517 s on 16 vCPUs (Intel Xeon).", "RPBE single point of a bulk crystal, in VASP (2 atoms): 48 s on 16 vCPUs (Intel Xeon).", "PBEsol bands with spin–orbit coupling of a film, in VASP (6 atoms): 2,319 s on 16 vCPUs (Intel Xeon)."]}